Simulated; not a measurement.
{"material": "amorphous Si₅₇B₃₁Al₁₂ oxynitride with 15% N", "nominal_atomic_percent": {"Al": 4.51, "B": 11.65, "N": 9.36, "O": 53.05, "Si": 21.42}, "how_its_cells_were_made": "The learned potential PET-MAD-S 1.6 cooled 6 melts of about 99 atoms (starting temperature 4100 to 4500 K) at 110 to 120 K/ps, with its pressure corrected to DFT's, to 45% of their starting temperature, and then to 300 K in a few ps. VASP, in r²SCAN+rVV10 without spin, then relaxed each glass's atoms and volume at 0 K. Springs kept the hot anions from pairing. So fast a quench leaves more disorder than a real glass has, and the composition may really crystallise or unmix.", "caution": "Some of these results are doubtful; see the notes after them.", "cells": 6, "density": {"method": "The volume that VASP's r²SCAN+rVV10 gave after the learned potential's quench.", "known_error": "It was 4% from the measured density (root mean square) in 45 oxide glasses and dense films.", "g_per_cm3": 2.35}, "thermal_conductivity": {"method": "Calculated by the harmonic theory of Allen and Feldman, in r²SCAN+rVV10 without spin, by our plane-wave PAW DFT code. That relaxed each cell's atoms again at its volume, to 0.003 eV/Å, and found its force constants by perturbation theory, at 500 eV and Γ. They were interpolated to 4×4×4 wavevectors, with the long-ranged forces of the Born charges. A mode's diffusivity sums its couplings to the others by the heat flux, and we gave that sum's delta function a Gaussian's standard deviation of 1.6 to 1.8 meV, which is four spacings of the lower half of the modes. The modes have Bose–Einstein statistics, and the structure is frozen at every temperature. Anharmonicity, the long free paths of sound waves, any electrons' heat and a film's interfaces are left out.", "known_error": "It usually reads low, and it failed its check on films. For about 55 bulk oxide glasses at room temperature, it gave a median 0.8 of the measured value, and 0.65 to 1.1 for eight in ten. About a quarter of those were measured as diffusivities, which we multiplied by our own heat capacities. For 19 oxide and nitride films the median was 0.8 too, but that range was 0.5 to 1.6, and it predicted the changes between one laboratory's films no better than assuming none. In–Zn and In–Ga–Zn oxides read 0.45 to 0.75, and no oxide of Hf or Zr could be checked. Other temperatures are nearly unchecked, and the cold values can be much lower still, as Si₃N₄'s was at 100 K.", "numerical_tests": "In tests on three to fourteen oxide cells each, other k-points, a higher cutoff or HSE06 moved the value at 300 K by under 2%. Twice the atoms moved Al₂O₃'s by 2%, and SiO₂'s by −1 ± 8%. VASP's force constants, with our own sum, agreed within 3% in two cells.", "at_300_k_w_per_m_k": 0.899, "its_standard_error_over_the_cells": 0.03, "by_cell_at_300_k_w_per_m_k": {"1": 0.906, "2": 0.834, "3": 0.856, "4": 0.856, "5": 0.95, "6": 0.994}, "thermal_diffusivity_at_300_k_mm2_per_s": 0.497, "by_temperature_w_per_m_k": {"100 K": 0.426, "150 K": 0.604, "200 K": 0.733, "250 K": 0.827, "300 K": 0.899, "400 K": 1.0, "500 K": 1.06, "600 K": 1.11}}, "minimum_thermal_conductivity": {"method": "Cahill and Pohl's formula, for comparison, with the speeds of sound from Voigt's averages of VASP's r²SCAN+rVV10 elastic constants. For those a learned potential proposed how the ions follow a strain.", "known_error": "For about 75 oxides and nitrides, the value at 300 K was a median 1.0 times the measured one, and 0.7 to 1.6 for eight in ten. Such cells' Young's moduli average about a fifth under the measured ones, so the speeds are probably a tenth low.", "longitudinal_and_transverse_speeds_km_per_s": [6.27, 3.64], "at_300_k_w_per_m_k": 1.2, "at_high_temperature_w_per_m_k": 1.4}, "thermodynamics": {"method": "Our harmonic sums over the same r²SCAN+rVV10 modes of our DFT code, at constant volume.", "known_error": "They weren't checked against measurements. They leave out anharmonicity, expansion, the glass transition and the configurational entropy.", "heat_capacity_j_per_g_k": {"100 K": 0.262, "150 K": 0.418, "200 K": 0.554, "250 K": 0.671, "300 K": 0.771, "400 K": 0.926, "500 K": 1.04, "600 K": 1.11}, "vibrational_entropy_at_300_k_j_per_k_and_mole_of_atoms": 13.0, "zero_point_energy_mev_per_atom": 112.0}, "vibrations": {"method": "Our sums over the same harmonic r²SCAN+rVV10 modes and Allen–Feldman diffusivities of our DFT code, with the cells pooled. A participation ratio is 1 where all atoms share a mode's energy equally.", "known_error": "They weren't checked against measurements. In four cells of various glasses, VASP's wavenumbers agreed within about 5 cm⁻¹ (root mean square). So small a cell describes the lowest band poorly, and overstates a localised mode's participation ratio.", "columns": ["per cent of the modes", "their mean diffusivity in mm²/s", "per cent of the conductivity at 300 K", "their mean participation ratio at Γ", "per cent of the infrared intensity at Γ, by the Born charges of every cell"], "by_wavenumber_per_cm": {"0 to 100": [5.1, 0.884, 16.0, 0.39, 0.1], "100 to 200": [10.7, 0.725, 26.4, 0.45, 0.3], "200 to 300": [11.1, 0.593, 20.9, 0.44, 0.9], "300 to 400": [11.7, 0.453, 15.1, 0.44, 3.4], "400 to 500": [10.4, 0.345, 8.9, 0.44, 6.3], "500 to 600": [6.6, 0.284, 3.9, 0.35, 3.9], "600 to 700": [7.5, 0.273, 3.4, 0.29, 5.8], "700 to 800": [7.0, 0.275, 2.6, 0.3, 5.4], "800 to 900": [5.4, 0.155, 0.9, 0.21, 6.7], "900 to 1000": [4.7, 0.107, 0.4, 0.13, 9.8], "1000 to 1100": [6.4, 0.169, 0.6, 0.16, 20.2], "1100 to 1200": [5.5, 0.227, 0.6, 0.16, 12.2], "1200 to 1300": [2.7, 0.135, 0.1, 0.09, 6.7], "1300 to 1400": [2.5, 0.237, 0.1, 0.08, 9.3], "1400 to 1500": [1.7, 0.182, 0.1, 0.06, 4.3], "1500 to 1600": [0.7, 0.083, 0.0, 0.03, 2.7], "1600 to 1700": [0.1, 0.08, 0.0, 0.02, 0.3], "1900 to 2000": [0.2, 0.083, 0.0, 0.03, 1.0], "2000 to 2100": [0.1, 0.039, 0.0, 0.02, 0.6]}}, "dielectric_response": {"method": "Perturbation theory in r²SCAN+rVV10 by our DFT code, on a shifted 2×2×2 mesh, with the ions' part from the harmonic modes at Γ. One soft mode can dominate that part in a cell, so these are medians over every cell.", "known_error": "These weren't themselves checked against measurements. In 356 oxide cells both constants were a median 2% above those of a method in VASP, whose static constant erred by about 25% against measured oxides. That one was 1.6 to 1.8 times too high for five of nine films with much La or Zr, and only 0.4 to 0.6 of the four highest measured constants, those of Nb₂O₅, SrTa₂O₆, LaLuO₃ and a bismuth borate.", "electronic_dielectric_constant": 2.45, "static_dielectric_constant": 4.7, "mean_born_charges_e": {"Al": 2.69, "B": 2.11, "N": -1.89, "O": -1.66, "Si": 3.23}}, "notes_on_the_results": {"caution": ["In these cells, as last relaxed in r²SCAN+rVV10 by our DFT code, boron has only two neighbours within 2 Å at 5 of 69 sites. The learned potential's fast quench often leaves such atoms, which a real glass needn't have. In r²SCAN+rVV10, cells with them typically have a harmonic mode at 1,800 to 2,100 cm⁻¹, which cells without them lack."]}, "run_times": ["r²SCAN+rVV10 relaxation, perturbation theory with a field and Allen–Feldman sums in our DFT code, 6 runs (96 to 101 atoms): 333 to 434 s each on 16 vCPUs (AMD EPYC)."]}